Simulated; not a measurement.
{"material": "amorphous SiO₂/largely crystalline HfO₂ with an oxide layer of 50% Ce and 50% Po", "family": "dipole layers between amorphous silica and largely crystalline hafnia", "design": {"dopant": "Ce", "codopant": "Po", "share": 50}, "added_cations_1e14_per_cm2": {"Ce": 3.63, "Po": 3.63}, "method": "Learned potentials made this structure. NEP89 quenched the two films, and PET-MAD relaxed them, and then, with every mass set to 25 u, melted the middle of the stack at 5000 K, held it at 3200 K for 4.5 ps, cooled it to 1400 K in 9 ps and then to 100 K, and relaxed it. r²SCAN at 500 eV (PAW, Γ point, dipole correction) then relaxed it for up to 12 steps, towards 0.12 eV/Å. Atoms tagged 0 stayed where the potentials put them, and those tagged 2 moved as one body. The undoped stacks' and crystalline oxides' values were calculated beforehand in the DFT code, with the same PAW files. A threshold shift is the vacuum step of a blank, which is the same stack with a layer of HfO₂, less this stack's.", "check_against_measurements": "This method missed its check: for six elements, differences between mean shifts were 0.32 V off, where 0.25 was allowed and predicting no change gives 0.44. That supports a large change's direction, and not its size. The other quantities are unchecked. No measured shift was compared for Ce. No measured shift was compared for Po.", "limits": "There is no silicon channel, gate metal or fixed charge, and the layer was put at the interface by hand. The potentials have no explicit long-range electrostatics. PET-MAD's energies favour large dipoles more than r²SCAN's do, so it probably exaggerates differences between layers. The slab's free faces can set its gap. The melt's height is fixed by an assumed volume for each oxide, which the added thickness mostly repeats.", "note": "This is one small glass. Its step scatters from glass to glass by 0.6 to 1.2 V, depending on the layer, so only the mean of many is a prediction. A state's shares are as the DFT code divides it among the atoms, and another division would give other shares.", "zero_of_the_shifts": "The blank only adds HfO₂ to HfO₂, which should shift nothing, yet its vacuum step lies 0.26 ± 0.05 V from that of the stack with no layer, for an unknown cause. So the zero of these shifts is unsure by about that much, and those from the blank were mostly more negative than the measured ones.", "threshold_shift_of_all_cells_V": {"mean": -0.741, "standard_error": 0.06, "cells": 122, "mean_from_the_stack_with_no_layer": -0.474}, "r2SCAN": {"vacuum_step_hafnia_less_silica_eV": 1.55, "slab_gap_eV": 1.235, "highest_filled_state_shares": {"Si": 0.0, "O": 0.95, "Hf": 0.05, "Po": 0.0, "Ce": 0.0}, "lowest_empty_state_shares": {"Si": 0.03, "O": 0.46, "Hf": 0.0, "Po": 0.5, "Ce": 0.0}, "threshold_shift_V": -3.333, "largest_force_left_eV_per_angstrom": 0.157, "dopants": {"Ce": {"effective_coordination_number": 5.86, "oxygen_bond_angstrom": 2.281, "share_of_its_oxygens_on_Si": 0.33, "share_of_its_oxygens_on_Hf": 0.67}, "Po": {"effective_coordination_number": 3.51, "oxygen_bond_angstrom": 2.055, "share_of_its_oxygens_on_Si": 0.64, "share_of_its_oxygens_on_Hf": 0.21}}, "Si_O_Si_bridges": 40, "oxygens_on_one_Si": 16, "O_O_bonds": 0}, "structure_from_the_learned_potentials": {"cell_angstrom": [10.5, 10.5, 29.0], "elements": "Si Si Si O O Si O Si O O O O O Si O Si O Si O O O Si O O Si O O O O O Si Si Si O Si Si O Si O O O O Si O Si O O O O O Si Si O O O Si Si O O O Si O O Si O O O O O O O O O O Hf O Hf Hf Hf O O Hf O O O O O O Hf Hf O Hf Hf O O Hf Hf O O Hf Hf Hf O O O Hf O Hf O Hf Hf O O O O O Hf O O Hf O O O O O O O O O O Hf O O O O O Hf O O Hf O O O Hf Po O Po O Ce O O O Ce Po O O O O O Ce O Po Ce O O O O O", "tags": "011111111000010101011101111100100011001111100111110000000001000010010111211122221121122112212122121221212111221211121122111121211211222121222221111111111111111111111111", "positions_angstrom": [[6.223, 4.49, 6.371], [5.352, 4.453, 9.102], [9.217, 2.027, 10.591], [3.911, 4.701, 8.297], [6.989, 10.209, 12.953], [9.182, 7.23, 11.144], [9.082, 6.23, 12.395], [8.867, 6.194, 14.022], [6.445, 6.138, 18.071], [4.187, 0.811, 5.721], [7.568, 8.087, 5.822], [6.368, 3.982, 7.899], [7.666, 4.291, 5.623], [3.645, 8.015, 15.07], [9.73, 7.758, 7.304], [4.523, 2.307, 11.242], [4.166, 2.169, 7.915], [7.039, 1.393, 12.862], [9.373, 4.705, 7.558], [10.453, 1.106, 10.989], [3.116, 2.866, 11.801], [2.728, 7.481, 12.401], [4.89, 8.663, 6.176], [3.636, 8.32, 13.442], [7.206, 9.313, 11.624], [5.726, 5.865, 9.736], [8.187, 6.75, 9.944], [6.981, 10.451, 10.514], [3.679, 10.112, 8.014], [10.27, 10.38, 7.031], [7.531, 0.24, 9.053], [9.988, 9.17, 8.045], [6.169, 7.696, 6.631], [6.127, 0.39, 8.196], [6.637, 7.179, 9.734], [4.257, 4.907, 15.024], [9.416, 6.224, 5.274], [9.2, 7.764, 5.769], [1.108, 4.952, 9.001], [0.45, 2.806, 13.293], [0.044, 10.406, 13.915], [0.142, 7.315, 10.42], [1.461, 8.102, 9.903], [8.571, 9.499, 8.722], [10.389, 3.931, 8.57], [6.243, 8.106, 11.029], [8.136, 2.074, 11.829], [9.764, 3.494, 9.984], [2.635, 7.201, 9.142], [5.55, 1.855, 12.391], [9.216, 4.729, 5.928], [3.746, 9.859, 6.394], [6.428, 7.874, 8.255], [5.076, 3.48, 5.766], [2.205, 9.547, 5.854], [0.645, 10.102, 5.698], [0.906, 2.618, 6.029], [0.977, 9.071, 8.665], [0.717, 1.18, 5.226], [2.821, 4.53, 14.327], [3.995, 2.358, 6.295], [5.842, 6.102, 6.333], [2.51, 2.918, 5.903], [4.596, 0.791, 8.677], [4.293, 1.004, 10.236], [0.59, 2.769, 7.649], [10.373, 3.712, 5.352], [2.283, 8.57, 11.212], [10.183, 8.895, 5.003], [7.323, 6.354, 14.503], [4.303, 4.337, 16.547], [4.388, 6.527, 15.158], [9.764, 4.598, 22.175], [1.048, 0.212, 16.647], [8.055, 4.638, 18.514], [6.37, 8.725, 18.15], [1.015, 0.463, 22.468], [6.264, 8.372, 23.565], [2.76, 3.125, 23.567], [6.264, 9.845, 22.176], [9.777, 5.969, 18.279], [9.708, 2.129, 19.918], [6.264, 1.873, 21.982], [1.009, 0.736, 20.376], [1.417, 6.783, 13.079], [4.512, 1.828, 23.94], [1.014, 1.833, 23.94], [4.555, 0.754, 20.236], [6.265, 2.075, 19.841], [9.764, 3.127, 23.567], [2.765, 9.848, 22.182], [9.809, 7.332, 19.783], [6.261, 3.124, 23.567], [6.178, 3.549, 18.287], [1.014, 7.081, 23.941], [9.767, 8.376, 23.569], [2.334, 1.827, 16.449], [2.764, 1.876, 21.982], [9.97, 8.738, 18.137], [4.514, 0.462, 22.467], [4.512, 5.71, 22.46], [8.133, 9.955, 18.474], [6.267, 7.122, 21.978], [4.577, 8.461, 19.908], [8.01, 1.829, 23.938], [0.999, 10.018, 18.72], [4.616, 5.967, 20.233], [2.76, 2.159, 19.939], [8.015, 7.079, 23.934], [1.013, 5.715, 22.464], [6.32, 7.334, 19.772], [1.01, 4.276, 23.994], [7.947, 3.259, 20.063], [1.022, 3.265, 20.189], [2.667, 3.428, 18.272], [4.512, 4.27, 23.988], [0.971, 4.659, 18.684], [0.961, 5.933, 20.31], [9.77, 1.878, 21.984], [2.765, 8.374, 23.567], [4.769, 8.861, 15.912], [4.474, 3.276, 20.077], [2.422, 1.384, 14.576], [7.965, 0.716, 20.337], [8.012, 4.271, 23.99], [7.999, 5.954, 20.259], [9.766, 9.848, 22.18], [8.092, 8.496, 19.93], [3.404, 6.089, 11.8], [6.263, 4.595, 22.175], [2.798, 7.424, 19.811], [9.73, 0.758, 18.466], [4.515, 7.077, 23.934], [2.763, 7.125, 21.98], [9.775, 7.127, 21.981], [2.138, 8.183, 15.578], [8.013, 5.71, 22.463], [1.021, 8.471, 20.138], [2.761, 4.598, 22.179], [8.014, 0.46, 22.467], [4.516, 9.518, 23.992], [8.013, 9.52, 23.993], [1.016, 9.524, 23.997], [4.385, 4.679, 18.583], [2.401, 5.825, 7.739], [2.619, 0.884, 18.39], [1.928, 4.732, 12.541], [2.675, 8.836, 18.28], [6.82, 7.767, 16.067], [8.052, 3.794, 16.49], [8.707, 8.693, 11.662], [5.467, 4.037, 14.43], [4.521, 10.025, 18.167], [9.7, 3.01, 15.22], [6.545, 0.87, 18.173], [9.678, 4.842, 14.421], [5.27, 3.393, 10.272], [7.341, 1.866, 14.378], [9.784, 3.513, 18.445], [6.079, 2.695, 16.045], [8.422, 1.572, 9.191], [1.341, 1.029, 12.809], [0.136, 9.06, 15.565], [9.534, 7.426, 14.827], [0.886, 3.348, 16.346], [2.707, 5.972, 18.401], [8.117, 9.347, 16.396], [4.372, 1.441, 16.561]]}, "structure_after_r2SCAN": {"cell_angstrom": [10.5, 10.5, 29.0], "elements": "Si Si Si O O Si O Si O O O O O Si O Si O Si O O O Si O O Si O O O O O Si Si Si O Si Si O Si O O O O Si O Si O O O O O Si Si O O O Si Si O O O Si O O Si O O O O O O O O O O Hf O Hf Hf Hf O O Hf O O O O O O Hf Hf O Hf Hf O O Hf Hf O O Hf Hf Hf O O O Hf O Hf O Hf Hf O O O O O Hf O O Hf O O O O O O O O O O Hf O O O O O Hf O O Hf O O O Hf Po O Po O Ce O O O Ce Po O O O O O Ce O Po Ce O O O O O", "tags": "011111111000010101011101111100100011001111100111110000000001000010010111211122221121122112212122121221212111221211121122111121211211222121222221111111111111111111111111", "positions_angstrom": [[6.223, 4.49, 6.371], [5.469, 4.4, 9.198], [9.309, 1.962, 10.484], [3.909, 4.607, 8.658], [7.221, 10.111, 12.914], [9.332, 7.159, 11.018], [9.248, 6.135, 12.234], [9.095, 6.056, 13.875], [6.995, 6.205, 17.687], [4.187, 0.811, 5.721], [7.568, 8.087, 5.822], [6.368, 3.982, 7.899], [7.666, 4.291, 5.623], [3.986, 8.033, 14.808], [9.73, 7.758, 7.304], [4.707, 2.282, 11.267], [4.166, 2.169, 7.915], [7.226, 1.291, 12.799], [9.373, 4.705, 7.558], [10.56, 1.033, 10.738], [3.338, 2.978, 11.723], [2.879, 7.508, 12.247], [4.89, 8.663, 6.176], [3.839, 8.406, 13.188], [7.381, 9.257, 11.562], [5.869, 5.827, 9.757], [8.317, 6.731, 9.808], [7.033, 10.41, 10.497], [3.679, 10.112, 8.014], [10.27, 10.38, 7.031], [7.539, 0.247, 9.032], [9.988, 9.17, 8.045], [6.169, 7.696, 6.631], [6.127, 0.39, 8.196], [6.754, 7.146, 9.704], [4.607, 4.959, 14.729], [9.416, 6.224, 5.274], [9.2, 7.764, 5.769], [1.139, 4.934, 8.952], [0.644, 2.728, 13.026], [0.391, 10.246, 13.589], [0.296, 7.188, 10.309], [1.553, 8.058, 9.792], [8.571, 9.499, 8.722], [10.389, 3.931, 8.57], [6.409, 8.045, 11.018], [8.264, 1.981, 11.729], [9.778, 3.487, 9.969], [2.68, 7.226, 8.885], [5.698, 1.683, 12.38], [9.216, 4.729, 5.928], [3.746, 9.859, 6.394], [6.428, 7.874, 8.255], [5.076, 3.48, 5.766], [2.205, 9.547, 5.854], [0.645, 10.102, 5.698], [0.906, 2.618, 6.029], [0.977, 9.071, 8.665], [0.717, 1.18, 5.226], [3.058, 4.628, 14.249], [3.995, 2.358, 6.295], [5.842, 6.102, 6.333], [2.51, 2.918, 5.903], [4.596, 0.791, 8.677], [4.338, 1.012, 10.237], [0.59, 2.769, 7.649], [10.373, 3.712, 5.352], [2.415, 8.569, 11.038], [10.183, 8.895, 5.003], [7.564, 6.062, 14.369], [4.805, 4.505, 16.271], [4.769, 6.574, 14.726], [10.167, 4.543, 21.822], [1.408, 0.151, 16.272], [8.461, 4.63, 18.226], [6.77, 8.733, 17.816], [1.418, 0.408, 22.115], [6.667, 8.316, 23.212], [3.163, 3.07, 23.214], [6.667, 9.79, 21.823], [10.182, 5.936, 17.924], [10.107, 2.092, 19.576], [6.667, 1.818, 21.629], [1.412, 0.696, 20.021], [1.576, 6.85, 12.97], [4.915, 1.773, 23.587], [1.417, 1.778, 23.587], [4.943, 0.707, 19.856], [6.656, 2.063, 19.519], [10.167, 3.072, 23.214], [3.168, 9.793, 21.829], [10.216, 7.289, 19.448], [6.664, 3.069, 23.214], [6.554, 3.583, 18.009], [1.417, 7.026, 23.588], [10.17, 8.321, 23.216], [2.674, 1.78, 16.126], [3.167, 1.82, 21.629], [10.381, 8.685, 17.769], [4.917, 0.406, 22.114], [4.915, 5.655, 22.108], [8.514, 9.965, 18.148], [6.67, 7.067, 21.625], [4.982, 8.426, 19.56], [8.413, 1.774, 23.586], [1.398, 9.967, 18.389], [5.045, 5.94, 19.872], [3.146, 2.103, 19.594], [8.418, 7.023, 23.581], [1.416, 5.66, 22.112], [6.74, 7.332, 19.442], [1.413, 4.22, 23.641], [8.348, 3.223, 19.739], [1.427, 3.229, 19.817], [3.082, 3.384, 17.9], [4.915, 4.214, 23.635], [1.362, 4.619, 18.324], [1.352, 5.897, 19.95], [10.173, 1.822, 21.631], [3.168, 8.319, 23.214], [5.124, 8.872, 15.623], [4.842, 3.23, 19.783], [2.715, 1.375, 14.218], [8.358, 0.683, 19.97], [8.415, 4.216, 23.637], [8.41, 5.924, 19.92], [10.169, 9.793, 21.828], [8.508, 8.474, 19.579], [3.511, 6.106, 11.626], [6.666, 4.54, 21.822], [3.189, 7.393, 19.485], [10.136, 0.73, 18.105], [4.918, 7.021, 23.581], [3.166, 7.07, 21.627], [10.178, 7.072, 21.628], [2.489, 8.084, 15.371], [8.416, 5.655, 22.11], [1.402, 8.445, 19.812], [3.164, 4.542, 21.826], [8.417, 0.405, 22.114], [4.919, 9.463, 23.639], [8.416, 9.465, 23.64], [1.419, 9.468, 23.644], [4.736, 4.638, 18.308], [2.538, 5.642, 7.764], [2.978, 0.845, 18.019], [2.112, 4.761, 12.521], [3.068, 8.8, 17.972], [7.238, 7.727, 15.811], [8.431, 3.795, 16.193], [8.885, 8.644, 11.507], [5.655, 3.977, 14.037], [4.913, 10.0, 17.844], [10.014, 2.972, 15.053], [6.925, 0.889, 17.822], [10.108, 4.811, 14.208], [5.585, 3.272, 10.296], [7.661, 1.799, 14.252], [10.166, 3.472, 18.101], [6.384, 2.755, 15.796], [8.429, 1.578, 9.103], [1.573, 0.999, 12.55], [0.446, 8.944, 15.329], [9.586, 7.385, 14.65], [1.25, 3.317, 16.058], [3.093, 5.941, 18.081], [8.53, 9.39, 16.087], [4.704, 1.492, 16.214]]}, "run_times": ["melt and quench of 2 cells with the learned potential PET-MAD, 64 runs (168 atoms): 2,161 to 6,933 s each on 4 vCPUs (AMD EPYC, Intel Xeon).", "r²SCAN relaxation, 127 runs (168 atoms): 713 to 6,654 s each on 16 vCPUs (AMD EPYC, Intel Xeon).", "HSE06 single point, 4 runs (168 atoms): 959 to 1,657 s each on 16 vCPUs (AMD EPYC, Intel Xeon).", "r²SCAN relaxation, with no result as it passed its time limit: 21,604 s on 16 vCPUs (Intel Xeon)."]}